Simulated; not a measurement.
{"formula": "CsScCrCl6", "space_group": "C2", "property": "magnetocrystalline anisotropy and orbital moments", "method": {"name": "r²SCAN with spin–orbit coupling, in the projected form, by second variation", "program": "dft", "known_error": "Our tests hardly cover such a crystal, and so don't give its error. r²SCAN has no unique form for spins that can tilt. On 60 random magnets with small cells, in the DFT code but with older PAW data and coarser k-meshes, the spin–orbit part in its multicollinear form, which we trust less, differed from the projected form's by a median of 21%, and had the other sign for 6. In the projected form, second variation came within 10% of self-consistent runs for 56 of the 58 of those that had both."}, "notes": ["These values belong to the calculated collinear order, which may well not be the real one, and another order would have others.", "None of the insulators with first-row d³ or high-spin d⁵ ions that we set against measurement had a measured anisotropy over 0.3 meV per magnetic atom. Where the calculated one was larger, PBE and r²SCAN have differed by as much as a factor of two or three.", "The anisotropy is for 0 K, and includes the dipolar energy. We haven't tested the orbital moments against measurements.", "The remaining notes are on the crystal's structure and ground state.", "In our tests on five chlorides and bromides, the gap in r²SCAN with a U was up to 1.5 eV too narrow.", "r²SCAN+U+rVV10 can choose the wrong magnetic order, or give one to a crystal that really has none."], "caution": "Some of these results are doubtful; see the notes after them.", "structure": {"cell": {"a": 6.657, "b": 10.902, "c": 7.766, "beta": 92.88}, "sites": [["Cs", "2a", 0, 0, 0], ["Sc", "2b", 0, 0.3452, 0.5], ["Cr", "2b", 0, 0.6848, 0.5], ["Cl", "4c", 0.128, 0.5236, 0.6839], ["Cl", "4c", 0.1714, 0.2067, 0.704], ["Cl", "4c", 0.1855, 0.8383, 0.6677]], "relaxed_in": "r²SCAN+U+rVV10 (U = 1 eV on Cr)", "starting_structure": "a calculated one from the Alexandria database"}, "values": {"anisotropy_constant_MJ_per_m3": 0.21, "anisotropy_energy_meV_per_magnetic_atom": 0.36, "easy_axis": "[1 0 −0.62]", "direction_is_clear_of_the_known_error": null, "spin_magnetisation_T": 0.17, "orbital_moments_μB": {"spins along [1 0 −0.62]": {"Cr": -0.029}, "spins along b": {"Cr": -0.009}}}, "ground_state": {"method": "r²SCAN+U+rVV10", "program": "dft", "energy_above_hull_meV_per_atom": 42, "magnetic_order": "ferromagnetic", "kind_of_order_is_decided_in_this_method": false}, "notes_on_the_results": {"notes": ["These values may be far off, even in sign, since it is an insulator whose Cr has 4 of one spin's d orbitals, and none of the other's, over 80% full.", "Spin–orbit coupling is added to the collinear state by second variation. In r²SCAN the spin moments within atomic spheres are Cr 3.43 μB. This calculation leaves out the U, so its moments and gap differ from the ground state's. Without spin–orbit coupling, and on a rough k-mesh, the gap is about 1.2 eV.", "The easiest direction comes out as [1 0 −0.62]. Spins along b cost 0.365 meV per magnetic atom more, and along [0.87 0 1], the hardest, 0.373. The barrier between the first two is K = 0.208 MJ/m³, to within about 0.006 from the k-points and their smearing.", "In meV per magnetic atom, the energy along b less that along [1 0 −0.62] is made of +0.366 from spin–orbit coupling in second variation and −0.001 from the dipolar fields between the atoms (without a sample's shape). Half the change in each element's spin–orbit energy is Cs +0.001, Sc −0.001, Cr +0.403, Cl −0.034. That splits what two elements cause together equally between them, and would add up to the first part if second order were exact.", "Orbital moments are means over a site's atoms, projected on orthogonalised (Löwdin) atomic orbitals, in second variation, and positive where parallel to the atom's spin.", "The anisotropy field 2|K|/M would be 3.15 T and the hardness 3.08, but no field, magnetic hardness or energy product is given as a value where μ₀M is under 0.2 T.", "The dipolar part is summed over the spin density of the run without spin–orbit coupling. It leaves out each atom's field on itself, taking an atom to be all the points that lie nearest to it. With touching spheres as the atoms, it would be +0.007 meV per magnetic atom, in place of −0.001.", "In its projected form, r²SCAN sees the spin density only along the direction that is being tested, so a tilt of the spins away from that direction has no exchange field.", "The finest k-mesh has 360 points, with a smearing of 0.05 eV. The directions are compared by their free energies at that smearing. The PAW data and the cutoff, of 528 eV, are the defaults of the DFT code.", "The remaining notes are on the crystal's structure and ground state.", "The magnetic order is undecided, since the lowest states are too close to rank with confidence."]}, "run_times": {"this_property": ["r²SCAN single point (9 atoms, 45 k-points, spin-polarised): 17 s on 4 vCPUs (Intel Xeon).", "NumPy and SciPy, dipolar sum over the spin density: 7 s on 4 vCPUs (Intel Xeon).", "r²SCAN single point with force-theorem magnetic anisotropy, continued from the converged state (9 atoms, 45 k-points, 360-point k-mesh for the non-self-consistent bands, spin-polarised): 2.0 min on 4 vCPUs (Intel Xeon).", "Together these used 9.7 vCPU-minutes."]}}